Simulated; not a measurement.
{"material": "amorphous SrTiO₃", "defect": "Zr in place of Ti", "method": "These results are calculated by density functional theory, in the hybrid HSE06 unless a key names another functional. The film is modelled by 6 periodic cells, with no surface, which were chosen from 8 for a low energy and a wide gap. First the learned potential PET-MAD-S 1.6 quenched them from the melt at about 60 K/ps, with springs to keep hot anions from pairing. r²SCAN then aged each by keeping whichever of over 100 local disturbances lowered it, and r²SCAN+rVV10 relaxed it to zero stress. Plain r²SCAN then relaxed its atoms once more. Each site is a random Ti atom of a cell. The film only relaxes about the defect, and isn't melted or annealed with it, so an impurity that was there during growth may be bonded otherwise. Our plane-wave PAW DFT code relaxed each charge at fixed volume and spin, first in r²SCAN (500 eV) from distorted starts and from the neighbouring charges' structures, and then in HSE06 (450 eV) from the best of those, at Γ. Spin–orbit coupling and zero-point motion are left out. Charged cells have Kumagai and Oba's correction, and vertical levels that of Gake et al., both in our own code, with the film's dielectric constants from perturbation theory in r²SCAN, at Γ in one to three of its cells.", "known_error": "In our tests, mostly on vacancies, H and main-group guests in oxides and nitrides, a site's thermodynamic level in HSE06 moved by 0.05 eV in VASP at the same structures (root mean square), by 0.2 in a cell four times as large, and by 0.2 with 60% more starts, which moved a mean of six sites by 0.1. Most hardly moved, and a few by 1 eV or more. Those starts moved HSE06's vertical levels by 0.4 eV, and formation energies in both HSE06 and r²SCAN by 0.2, apart from two sites in Si₃N₄. Where we compared them, HSE06's gaps of such cells lay from about 1.5 eV under measured ones (SiO₂ and AlN) to about 1 over (Nb₂O₅), so whether a level near an edge is in a real film's gap isn't settled.", "check_against_measurements": "In HSE06, eleven vertical levels in amorphous oxides were 0.9 eV from measured absorption, photoemission and detrapping energies (root mean square), which misses our bar of 0.6, though an absorption also has the attraction that these leave out. The error in a change was 1.2 eV, against 2.1 for predicting none. HSE06's thermodynamic levels in two silicate glasses failed against redox potentials in melts: under 80% of pairs were in order, and changes were worse than predicting none. A melt compensates each charge and these cells don't, and the errors follow the defect's charge, by about 1 eV for each unit.", "definitions": "A level is the Fermi level at which two relaxed charges are equal in energy, whatever barrier lies between them. A vertical level keeps the atoms of its first charge, and has no attraction between electron and hole. Each method's edges are its own highest filled and lowest empty levels of the same cell with nothing added. They can be tail states, and they and the film's own traps can lie on the miscoordinated atoms that a fast quench leaves. U is the level at which a charge gains an electron less that at which it loses one. It is given only at sites where every carrier is on or beside the defect, and the spin on the Zr changes in both steps with no bond between anions made or broken, so its mean needn't be the difference of the mean levels. A carrier counts as spread if under about half of it lies in a sphere of 15 atoms' volume. So small a cell can't hold a shallow, hydrogen-like state. A state with no unpaired electron is spin-restricted. Each method has its own state of each charge, which is the lowest that it found, except that one with a spread carrier has to be 0.7 eV lower to count, and one with a carrier trapped elsewhere 0.5 eV. Charges that weren't tried can be lower, as the film itself can trap further carriers. A bond is any contact within 0.45 Å of the covalent radii's sum that no third atom bridges at over 80°. Formation energies have the Fermi level at the method's own valence edge, and exchange atoms with ω-Zr and ω-Ti. They leave out what the glass itself gained, where undoing the defect shows a gain. If the Zr held all the change, its formal valence would be the charge plus 4.", "charges_tried": ["+1", "0", "−1"], "sites": 6, "levels": [{"charges": "+1/0", "above_valence_edge_in_hse06_ev": {"mean": 0.85, "standard_deviation": 0.17, "sites": 6}, "below_conduction_edge_in_hse06_ev": {"mean": 3.95, "standard_deviation": 0.22, "sites": 6}, "above_valence_edge_by_site_in_hse06_ev": [0.86, 0.95, 0.65, 1.11, 0.67, 0.89], "above_valence_edge_where_all_carriers_are_on_or_beside_the_defect_in_hse06_ev": {"mean": 0.74, "standard_deviation": 0.13, "sites": 3}, "above_valence_edge_in_r2scan_ev": {"mean": 0.18, "standard_deviation": 0.17, "sites": 6}, "notes_on_hse06": ["At 3 of the 6 sites a carrier lies mainly on the film's atoms beyond the defect's first neighbours at charge +1, in a trap that the film has anyway or that the defect made.", "At 3 of the 6 sites the spin changes on the atoms beside the Zr, and hardly on the Zr itself."]}, {"charges": "0/−1", "above_valence_edge_in_hse06_ev": {"mean": 4.06, "standard_deviation": 0.16, "sites": 6}, "below_conduction_edge_in_hse06_ev": {"mean": 0.75, "standard_deviation": 0.08, "sites": 6}, "above_valence_edge_by_site_in_hse06_ev": [4.19, 4.2, 3.81, 4.04, 4.17, 3.95], "above_valence_edge_in_r2scan_ev": {"mean": 3.43, "standard_deviation": 0.18, "sites": 6}, "notes_on_hse06": ["At all 6 sites a carrier lies mainly on the film's atoms beyond the defect's first neighbours at charge −1, in a trap that the film has anyway or that the defect made."]}], "vertical_levels": [{"from_charge": "+1", "to_charge": "0", "above_valence_edge_in_hse06_ev": {"mean": 2.59, "standard_deviation": 0.16, "sites": 3}, "below_conduction_edge_in_hse06_ev": {"mean": 2.15, "standard_deviation": 0.31, "sites": 3}, "above_valence_edge_by_site_in_hse06_ev": [null, null, 2.51, null, 2.49, 2.78], "notes_on_hse06": ["At 3 of the 6 sites there is no value, as a carrier lay away from the defect, the orbital nearest the gap wasn't the defect's, the changed state wasn't found on it, or a calculation failed. The mean leaves such sites out."]}, {"from_charge": "0", "to_charge": "+1", "above_valence_edge_in_hse06_ev": {"mean": -0.38, "sites": 1}, "below_conduction_edge_in_hse06_ev": {"mean": 5.01, "sites": 1}, "above_valence_edge_by_site_in_hse06_ev": [null, null, -0.38, null, null, null], "notes_on_hse06": ["At 5 of the 6 sites there is no value, as a carrier lay away from the defect, the orbital nearest the gap wasn't the defect's, the changed state wasn't found on it, or a calculation failed. The mean leaves such sites out.", "At 1 of the 6 sites it lies within the valence band."]}], "states_in_hse06": [{"charge": "+1", "sites_by_where_its_carriers_lie": {"some trapped elsewhere in the film": 3, "on or beside the defect": 3}, "sites_where_it_is_the_lowest_of_the_charges_tried_somewhere_in_the_gap": 6, "sites_by_unpaired_electrons": {"1": 6}, "sites_by_element_with_most_spin": {"O": 6}, "the_guests_spin_and_bonds_are_of": "the 3 of these sites with no carrier elsewhere", "spin_on_the_added_Zr_where_the_state_has_unpaired_electrons": {"mean": -0.02, "standard_deviation": 0.01, "sites": 3}, "bonds_of_the_added_Zr": {"O": {"mean_number": 6.0, "mean_length_angstrom": 2.11}}, "formation_energy_in_r2scan_ev": {"mean": -0.5, "standard_deviation": 0.29, "sites": 6}}, {"charge": "0", "sites_where_it_is_the_lowest_of_the_charges_tried_somewhere_in_the_gap": 6, "sites_by_unpaired_electrons": {"0": 6}, "bonds_of_the_added_Zr": {"O": {"mean_number": 5.7, "mean_length_angstrom": 2.1}}, "formation_energy_in_r2scan_ev": {"mean": -0.32, "standard_deviation": 0.23, "sites": 6}}, {"charge": "−1", "sites_by_where_its_carriers_lie": {"some trapped elsewhere in the film": 6}, "sites_where_it_is_the_lowest_of_the_charges_tried_somewhere_in_the_gap": 6, "sites_by_unpaired_electrons": {"1": 6}, "sites_by_element_with_most_spin": {"Ti": 6}, "spin_on_the_added_Zr_where_the_state_has_unpaired_electrons": {"mean": 0.0, "standard_deviation": 0.0, "sites": 6}, "bonds_of_the_added_Zr": {"O": {"mean_number": 5.8, "mean_length_angstrom": 2.11}}, "formation_energy_in_r2scan_ev": {"mean": 3.11, "standard_deviation": 0.27, "sites": 6}}], "film": {"cells": 6, "atoms_in_a_cell": {"O": 63, "Sr": 21, "Ti": 21}, "atoms_of_all_its_cells_by_number_of_bonds_in_r2scan": {"O": {"2": 2, "3": 56, "4": 251, "5": 65, "6": 4}, "Sr": {"4": 1, "5": 1, "6": 40, "7": 49, "8": 28, "9": 6, "11": 1}, "Ti": {"4": 16, "5": 76, "6": 34}}, "density_in_r2scan_rvv10_g_per_cm3": 4.22, "static_dielectric_constant_in_r2scan": 15.33, "electronic_dielectric_constant_in_r2scan": 3.77, "gap_in_hse06_ev": 4.81, "gap_in_r2scan_ev": 3.46, "cells_found_to_trap_one_hole_stably_with_nothing_added_in_hse06": "6 of 6", "level_of_that_hole_above_valence_edge_in_hse06_ev": {"mean": 0.97, "standard_deviation": 0.1, "sites": 6}, "cells_found_to_trap_one_electron_stably_with_nothing_added_in_hse06": "6 of 6", "level_of_that_electron_above_valence_edge_in_hse06_ev": {"mean": 4.03, "standard_deviation": 0.15, "sites": 6}}, "run_times": ["a batch of r²SCAN relaxations in our DFT code, 64 runs (105 atoms): 13 to 587 s each on 16 vCPUs (AMD EPYC, Intel Xeon).", "a batch of HSE06 relaxations in our DFT code, 30 runs (105 atoms): 51 to 1,274 s each on 16 vCPUs (AMD EPYC).", "a batch of HSE06 single points in our DFT code, 3 runs (105 atoms): 46 to 154 s each on 16 vCPUs (AMD EPYC)."]}